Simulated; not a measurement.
{"formula": "Ba2(OH)2BrCl", "space_group": "P3m1", "property": "band gap under pressure", "method": {"name": "r²SCAN, from cells of slightly less and more volume with the shape and atoms relaxed, at 0 K", "program": "dft", "known_error": "In our tests of r²SCAN on nine mostly stiff crystals without moments, the gap's dE/d ln V was on average 1.0 eV from the measured one and its dE/dP 7 meV per GPa, though a soft crystal's error per GPa can be many times that."}, "notes": ["The remaining notes are on the crystal's structure and ground state.", "The gap in r²SCAN is typically 20 to 30% too narrow, by our tests."], "values": {"gap_slope_with_pressure_meV_per_GPa": 61.7, "gap_slope_with_log_volume_eV": -1.94, "least_direct_gap_slope_with_log_volume_eV": -3.29, "hydrostatic_bulk_modulus_GPa": 31.4}, "structure": {"cell": {"a": 4.464, "c": 10.625}, "sites": [["Ba", "1a", 0, 0, 0], ["Ba", "1b", "1/3", "2/3", 0.4833], ["O", "1c", "2/3", "1/3", 0.4206], ["O", "1c", "2/3", "1/3", 0.9371], ["H", "1c", "2/3", "1/3", 0.3296], ["H", "1c", "2/3", "1/3", 0.8461], ["Br", "1a", 0, 0, 0.6849], ["Cl", "1b", "1/3", "2/3", 0.1827]], "relaxed_in": "r²SCAN", "starting_structure": "a calculated one from the Open Quantum Materials Database"}, "ground_state": {"method": "r²SCAN", "program": "dft", "energy_above_hull_meV_per_atom": 13, "band_gap_eV": 5.12, "magnetic_order": "none"}, "notes_on_the_results": {"notes": ["With 2% less and more volume (steps of 0.02 in ln V), and the shape and atoms relaxed, the pressure changes by +0.66 and −0.60 GPa, which is a bulk modulus of 31.4 GPa. Each 1% of volume changes a by 0.31% and c by 0.38%.", "The r²SCAN gap changes by +39 meV when squeezed and by −39 meV when stretched, so dE/d ln V is −1.94 eV and dE/dP is 61.7 meV per GPa.", "The least direct gap changes by +66 meV when squeezed and by −66 meV when stretched, so its dE/d ln V is −3.29 eV and its dE/dP is 104.8 meV per GPa."]}, "run_times": {"this_property": ["r²SCAN relaxation in a fixed cell, 5 runs (8 atoms, 243 k-points): from 6 s (1 step) to 15 s (4 steps) on 16 vCPUs (Intel Xeon), summing to 53 s.", "r²SCAN single point with band energies, 3 runs (8 atoms, 75 k-points, bands at 35 k-points): 18 to 22 s each on 4 vCPUs (Intel Xeon), summing to 62 s.", "Together these used 18 vCPU-minutes."]}}